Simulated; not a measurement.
{"formula": "Sc4HfN4", "space_group": "R-3m", "property": "band gap", "method": {"name": "HSE06, without phonons or spin–orbit coupling", "program": "dft", "known_error": "In our tests HSE06 closed several narrow gaps, of up to 0.3 eV, and an optical one of 0.75 eV. A zero can also be false where the real crystal has a lower symmetry."}, "notes": ["The calculation keeps the crystal's symmetry, so it could miss a gap that needs orbitals or charges to order, or atoms to pair."], "values": {"band_gap_eV": 0.0}, "structure": {"cell": {"a": 3.2, "c": 39.371}, "sites": [["Sc", "6c", 0, 0, 0.204], ["Sc", "6c", 0, 0, 0.3995], ["Hf", "3a", 0, 0, 0], ["N", "6c", 0, 0, 0.0999], ["N", "6c", 0, 0, 0.3012]], "relaxed_in": "r²SCAN", "starting_structure": "a calculated one, made by putting other elements into a structure from the Materials Project or the Crystallography Open Database and relaxing it with the learned potential PET-OMat"}, "ground_state": {"method": "r²SCAN", "program": "dft", "energy_above_hull_meV_per_atom": 47, "band_gap_eV": 0.0, "band_gap_with_spin_orbit_eV": 0.0, "magnetic_order": "none"}, "run_times": {"this_property": ["HSE06 single point with band energies (9 atoms, 169 k-points, bands at 6 k-points): 39 min on 16 vCPUs (AMD EPYC)."]}}